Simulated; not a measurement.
{"formula": "La5Si2Bi2", "space_group": "Cmce", "property": "electric field gradients and quadrupole couplings", "method": {"name": "r²SCAN+rVV10", "program": "dft", "known_error": "In our tests on 74 crystals, none a known magnet or with a U, 83 quadrupole couplings lay typically 10% from the measured ones, but small ones can be far off, and in four salts with nearly degenerate d orbitals Fe's Mössbauer splittings were mostly 1.6 to 3 times too large."}, "notes": ["The gradients are for atoms at rest. Vzz is the tensor's principal value of largest size. A coupling is the size of eQVzz/h, for the isotope's tabulated quadrupole moment Q (Stone, IAEA, INDC(NDS)-0833, 2021, and for Bi arXiv:2503.19488). A site's number counts its element's sites in the structure's order. The gradients are calculated with harder PAW data than usual, which can change the gradients at elements other than Bi by about a tenth.", "Spin–orbit coupling is left out, which can move the gradients at and beside Bi. In our tests it moved some heavy elements' by next to nothing, and Bi's in Bi₂Se₃ by over half.", "The gradients are those of the magnetic state, whose order, uneven filling of the orbitals or slight distortion can give a site a gradient or an asymmetry that the structure's symmetry forbids. Where it makes a site's atoms differ, the largest is given. An NQR line leaves out the hyperfine field of that order, which would split it.", "The remaining notes are on the crystal's structure and ground state.", "r²SCAN+rVV10 can give a metal moments that are too large, or that the real one lacks, and can choose the wrong order."], "caution": "Some of these results are doubtful; see the notes after them.", "structure": {"cell": {"a": 16.149, "b": 8.296, "c": 8.312}, "sites": [["La", "4a", 0, 0, 0], ["La", "16g", 0.1284, 0.177, 0.3236], ["Si", "8f", 0, 0.1084, 0.608], ["Bi", "8d", 0.2098, 0, 0]], "relaxed_in": "r²SCAN+rVV10", "starting_structure": "a calculated one from the Alexandria database"}, "values": {"sites": {"La1": {"Vzz_1e21_V_per_m2": 1.0, "asymmetry": 0.79, "isotope": "139La", "quadrupole_coupling_size_MHz": 4.98, "highest_NQR_line_MHz": 0.996}, "La2": {"Vzz_1e21_V_per_m2": 3.45, "asymmetry": 0.37, "isotope": "139La", "quadrupole_coupling_size_MHz": 17.2, "highest_NQR_line_MHz": 3.63}, "Si": {"Vzz_1e21_V_per_m2": 3.16, "asymmetry": 0.11}, "Bi": {"Vzz_1e21_V_per_m2": 12.0, "asymmetry": 0.16, "Vzz_axis": "at 31° to its shortest bond (to La)", "isotope": "209Bi", "quadrupole_coupling_size_MHz": 123, "highest_NQR_line_MHz": 20.4}}}, "ground_state": {"method": "r²SCAN+rVV10", "program": "dft", "energy_above_hull_meV_per_atom": 16, "magnetic_order": "ferromagnetic"}, "notes_on_the_results": {"notes": ["By Löwdin's projections, Bi's p orbital along the axis of Vzz holds 1.25 electrons, and the two across it 1.26 each on average. These counts move charge from anions to cations, so they compare only between sites with like neighbours, and to about 0.03 electron. In our tests an imbalance of under 0.2 electron followed the gradient poorly.", "At La1, La2 and Si, a coarser mesh of k-points may change the gradient by up to a quarter, or by 0.04 × 10²¹ V/m² where it is small."]}, "run_times": {"this_property": ["r²SCAN+rVV10 single point with electric field gradients, 2 runs (18 atoms, spin-polarised, 800 eV cutoff): 5.0 min (180 k-points) and 9.9 min (320 k-points) on 16 vCPUs (AMD EPYC).", "r²SCAN+rVV10 single point (18 atoms, 200 k-points, spin-polarised): 2.1 min on 16 vCPUs (AMD EPYC).", "Together these used 4.5 vCPU-hours."]}}